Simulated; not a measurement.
{"formula": "C15H14BrNO3", "space_group": "P-1", "property": "orbital make-up of the electronic states", "method": {"name": "r²SCAN+rVV10, with Löwdin's projections of the states", "program": "our DFT code", "known_error": "In our tests on 61 crystals, our DFT code and VASP agreed within 0.05 eV on a centre and 1 point on a share nine times in ten, but another choice of orbitals often changes a share by 10 to 60% of itself, and typically moves a centre by 0.1 eV, or by 0.3 for an early metal's d and 0.7 for a metal's p."}, "notes": ["Our DFT code projects the states on free atoms' orbitals, made orthogonal by Löwdin's method, and our own script averages over energy, so counts and shares are approximate.", "A shell's centre is the mean energy of the middle 80% of its filled states, over all its element's atoms, and its marks are the means around their 10% and 90% points. Its count includes its share of the bonds, so a formally empty shell has one too.", "What a shell has below the lowest energy that is counted, as in the 2s bands of N, O and F, is left out, so its count can be short.", "Energies are from the valence-band top, and states are counted down to −12 eV. A shell may have gaps between its marks, so its centre is a mean and needn't be a level. Weight in a distant band can pull a mark far out, and the centre too.", "The shares of the highest filled and the lowest empty state are means over any states that are degenerate with them. Those within 0.3 eV can differ, since a flatter band nearby can outweigh that state.", "The rest of the states lies in shells that aren't named, such as most elements' outer s, or in no orbital, as between the atoms.", "These states are calculated without spin–orbit coupling, which would split Br 4p.", "The remaining notes are on the crystal's structure and ground state.", "In a crystal of molecules, the gap in r²SCAN+rVV10 was typically 35 to 45% narrower than by G₀W₀ in our tests."], "values": {"filled_shells": {"C 2p": {"electrons_per_atom": 2.7, "centre_eV": -5.68, "lower_mark_eV": -9.4, "upper_mark_eV": -1.8}, "H 1s": {"electrons_per_atom": 0.6, "centre_eV": -5.87, "lower_mark_eV": -9.1, "upper_mark_eV": -3.1}, "O 2p": {"electrons_per_atom": 4.1, "centre_eV": -4.83, "lower_mark_eV": -8.4, "upper_mark_eV": -1.5}, "N 2p": {"electrons_per_atom": 3.5, "centre_eV": -4.02, "lower_mark_eV": -5.2, "upper_mark_eV": -3.3}, "Br 4p": {"electrons_per_atom": 5.0, "centre_eV": -3.16, "lower_mark_eV": -6.2, "upper_mark_eV": -1.8}}, "shares_within_0.3_eV_of_the_valence_band_top_percent": {"C 2p": 75, "O 2p": 15, "Br 4p": 6, "H 1s": 2, "the rest": 1}, "shares_within_0.3_eV_of_the_conduction_band_bottom_percent": {"C 2p": 86, "O 2p": 5, "H 1s": 2, "N 2p": 1, "the rest": 5}, "shares_of_the_highest_filled_state_percent": {"C 2p": 74, "O 2p": 12, "Br 4p": 11, "H 1s": 1, "the rest": 1}, "shares_of_the_lowest_empty_state_percent": {"C 2p": 85, "O 2p": 6, "H 1s": 3, "the rest": 5}}, "structure": {"cell": {"a": 7.815, "b": 8.9, "c": 9.26, "alpha": 89.13, "beta": 83.31, "gamma": 85.05}, "sites": [["C", "2i", 0.0077, 0.2323, 0.1716], ["C", "2i", 0.0683, 0.0738, 0.1671], ["C", "2i", 0.1504, 0.0181, 0.2997], ["C", "2i", 0.163, 0.1098, 0.4149], ["C", "2i", 0.2179, 0.8666, 0.3064], ["C", "2i", 0.2419, 0.0569, 0.5375], ["C", "2i", 0.2518, 0.1579, 0.6518], ["C", "2i", 0.2601, 0.5547, 0.4847], ["C", "2i", 0.2874, 0.3515, 0.8737], ["C", "2i", 0.298, 0.8085, 0.4233], ["C", "2i", 0.3116, 0.9034, 0.5433], ["C", "2i", 0.3311, 0.1084, 0.7707], ["C", "2i", 0.3928, 0.857, 0.67], ["C", "2i", 0.4003, 0.9574, 0.7807], ["C", "2i", 0.4602, 0.3341, 0.1995], ["H", "2i", 0.0419, 0.991, 0.8463], ["H", "2i", 0.1115, 0.227, 0.4129], ["H", "2i", 0.1608, 0.0554, 0.0692], ["H", "2i", 0.1531, 0.5415, 0.4203], ["H", "2i", 0.1484, 0.3638, 0.8689], ["H", "2i", 0.1966, 0.2726, 0.6425], ["H", "2i", 0.2101, 0.5886, 0.5953], ["H", "2i", 0.3159, 0.4064, 0.9711], ["H", "2i", 0.3418, 0.4494, 0.4869], ["H", "2i", 0.3543, 0.4021, 0.7774], ["H", "2i", 0.3528, 0.2668, 0.1856], ["H", "2i", 0.4121, 0.4514, 0.2178], ["H", "2i", 0.4458, 0.6759, 0.8977], ["H", "2i", 0.4615, 0.9241, 0.8765], ["O", "2i", 0.3489, 0.196, 0.8858], ["O", "2i", 0.3695, 0.6635, 0.4166], ["O", "2i", 0.461, 0.7129, 0.6746], ["N", "2i", 0.0391, 0.6411, 0.8264], ["Br", "2i", 0.199, 0.7366, 0.1493]], "relaxed_in": "r²SCAN+rVV10", "starting_structure": "a measured one from the Crystallography Open Database"}, "ground_state": {"method": "r²SCAN+rVV10", "program": "our DFT code", "energy_above_hull_meV_per_atom": 293, "magnetic_order": "none"}, "run_times": {"this_property": ["Our DFT code, r²SCAN+rVV10 single point with density of states (68 atoms, 36 k-points, 294-point k-mesh for the density of states): 94 s on 16 vCPUs (AMD EPYC)."]}}